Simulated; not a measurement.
{"film": "amorphous Ga–Zn oxide (Ga:Zn = 2:1)", "defect": "an oxygen vacancy", "method": "Plane-wave PAW DFT in VASP 6.6.1, with the potentials In_d, Ga_d_GW, Zn, O and H, at 450 eV, in a periodic amorphous cell of about 72 metal atoms, made self-consistent at the one k-point (¼, ¼, ¼). Each run begins with a rough one in PBEsol, which in a charged cell gives a BRMIX warning, as it starts from neutral atoms. Every run is a single point at a structure that r²SCAN relaxed in our DFT code, in a cell that a learned potential had quenched. A defect's structure is a minimum from a search about one site. It needn't be the lowest there, nor its charge the stable one. The cell has one defect for about 100 O, and a uniform background cancels any charge. Its O are matched to the perfect film's by the least movement, which also names any vacant site, and a distance from the defect is from the nearest of that site and its H. r²SCAN and LAK are meta-GGAs, and HSE06 is a screened hybrid. A quadrupole coupling, as NMR sees it, is C_Q = eQV_zz/h, where V_zz is the largest principal value in size of the electric field gradient at the nucleus, with the atoms at rest and no spin. η is that tensor's asymmetry, from 0 to 1, and near 1 the sign of C_Q means little. Q is 2.85783 for ²H, −25.58 for ¹⁷O, 772 for ¹¹⁵In, 107 for ⁷¹Ga and 122 for ⁶⁷Zn, in mb (Pyykkö, Mol. Phys. 116, 1328, 2018), the last good to 8%. The cores are frozen, so their polarisation is left out. The atoms described are any H, any hydroxyl's O, the nearest metal to any H on metal and, where electrons are trapped, the nearby metal or pair of metals whose spheres gain most s electrons in r²SCAN. Beside an H, those must also match the metals that hold the electrons in our DFT code. If that leaves no O or no metal, the most changed one is added, which is that within 4 Å whose 1s level the defect moves most, up or down. In, Ga and Zn count as bonded to O within 2.65, 2.35 and 2.5 Å, and to H within 2.45, 2.2 and 2.25, and H to O within 1.3.", "film's_making": "The film is modelled by 8 cubic, periodic and stoichiometric cells of 168 atoms, with no surface and no hydrogen of their own. A learned potential cooled each from a melt, at 10 K/ps from 1,900 to 700 K, at no pressure. r²SCAN relaxed the cells to zero pressure, though a cube keeps a shear stress of about 1 GPa, and aged them: it put a vacancy (neutral, and +2) or a proton at each O, or a hydride beside each metal atom, relaxed, undid that and relaxed again, and kept any form that was over 0.04 eV lower with no O–O or metal–metal bond. A wider search can still find lower ones. A sputtered or ALD film isn't made so, and its structure may differ.", "known_errors": "Against PySCF's r²SCAN with all electrons in 11 small molecules, the gradients at In, Ga and Zn were on average 10 to 12% too small with the usual potentials, and 2 to 4% with semicore ones, which free the next s and p shells. With either they were about 4% too small at O, and 3% too large at H. In four cells of amorphous InGaZnO₄, semicore potentials raised In's by 10%, Ga's by 9% and Zn's by 4%. No value here is corrected for that. In five defects' cells with the usual potentials, a cutoff of 600 eV or four k-points moved an element's in r²SCAN by under 1% on average. No larger cell was tried, and no second code has repeated a film.", "lab_check": "Against seven measured couplings of Zn, Ga and O in crystalline oxides and hydroxides, r²SCAN's median miss was 20%, which misses our bar of 15%, LAK's 20% and HSE06's 18%. r²SCAN's were 20 to 26% too small at three Ga, 43% at the one Zn, and up to 17% too large at three O. With semicore potentials, which we tried afterwards, its median miss was 18%. We found none at In or H, or in a film.", "series": "Quadrupole couplings: oxygen vacancies in amorphous Ga–Zn oxide (Ga:Zn = 2:1)", "cell": {"name": "cell 8, site 148", "atoms_with_no_defect": "Ga48 Zn24 O96", "side_Å": 12.94, "film's_density_g/cm³": 5.08}, "charge": "0", "metals_about_the_vacant_site_in_the_perfect_film": "Ga2Zn", "atoms_within_4_Å_of_the_defect_or_described_below,_by_their_numbers_in_this_cell,_xyz_in_Å": "the vacant site: 0.00 0.00 0.00; Ga 32: 0.10 0.47 1.52; Zn 49: 1.53 -0.86 0.02; O 78: 0.95 -0.71 -1.86; Ga 31: -0.66 0.14 -2.17; O 94: -2.22 0.37 -1.12; Ga 40: -2.37 -0.82 0.31; O 163: -1.63 -0.36 1.93; O 81: 1.12 -2.57 0.77; O 115: -0.23 2.40 1.80; O 124: -1.95 -2.48 -0.45; O 140: 1.35 0.33 2.96; O 158: -0.04 3.26 -0.69; Zn 57: -0.37 -3.42 -0.11; O 112: 3.39 -0.45 0.44; Zn 62: 2.91 0.85 1.83; O 141: -0.60 1.68 -3.12; Ga 28: 1.10 3.35 0.81; Zn 54: -1.68 3.30 0.27; Ga 16: 0.58 -2.16 -2.98; O 166: 2.70 2.46 0.77; O 130: -1.06 -1.31 -3.34", "nuclei": [{"nucleus": "¹⁷O of atom 94", "is": "the most changed O within 4 Å", "neighbours_(and_how_many_O_each_metal_has)": "Ga at 1.87 Å (4 O), Ga at 1.90 Å (4 O), Ga at 1.91 Å (4 O)", "from_the_defect_Å": 2.51, "in_the_perfect_film": "Ga at 1.84 Å (4 O), Ga at 1.85 Å (4 O), Ga at 2.00 Å (5 O)", "moved_from_there_Å": 0.09, "in_the_perfect_film_in_r²SCAN": {"C_Q_MHz": 4.37, "η": 0.5}, "C_Q_MHz": {"r²SCAN": 5.42, "LAK": 5.08, "HSE06": 5.6}, "η": {"r²SCAN": 0.22, "LAK": 0.23, "HSE06": 0.21}}, {"nucleus": "⁷¹Ga of atom 32", "is": "a metal with a share of the trapped electrons", "neighbours": "O at 1.91, 1.96 and 1.99 Å; nearest metal Zn at 2.46 Å", "from_the_defect_Å": 1.59, "in_the_perfect_film": "O at 1.82, 1.83, 1.86 and 1.87 Å; nearest metal Ga at 2.92 Å", "moved_from_there_Å": 0.3, "s_electrons_gained_in_r²SCAN": 0.17, "in_the_perfect_film_in_r²SCAN": {"C_Q_MHz": -14.5, "η": 0.66}, "C_Q_MHz": {"r²SCAN": -20.2, "LAK": -21.8, "HSE06": -21.6}, "η": {"r²SCAN": 0.54, "LAK": 0.5, "HSE06": 0.51}}], "other_atoms_within_4_Å": {"columns": "the atom (and its neighbours), its distance from the defect in Å, C_Q in MHz in the perfect film in r²SCAN, the same here in r²SCAN, LAK and HSE06, and η here in r²SCAN", "rows": ["Zn 49 (3 O, was 4 O) 1.75 31.6 11.9 11.3 11.0 0.39", "O 78 (Ga2Zn) 2.20 2.57 4.35 4.05 4.53 0.54", "Ga 31 (4 O, was 5 O) 2.28 14.9 21.4 21.5 22.0 0.90", "Ga 40 (4 O) 2.52 13.7 14.2 14.3 14.4 0.86", "O 163 (Ga3) 2.55 5.25 5.70 5.30 5.86 0.19", "O 81 (GaZn2) 2.91 -3.84 4.35 -3.95 4.55 0.98", "O 115 (Ga2Zn2, was Ga2Zn) 3.01 4.47 -2.58 -2.50 -2.71 0.61", "O 124 (Ga2Zn) 3.19 4.55 4.50 4.18 4.64 0.32", "O 140 (Ga2Zn) 3.27 5.99 4.73 4.47 4.92 0.74", "O 158 (Ga2Zn) 3.33 5.71 5.33 5.02 5.50 0.45", "Zn 57 (4 O) 3.44 -26.7 -24.3 -24.4 -25.1 0.39", "O 112 (GaZn2) 3.44 4.93 4.54 4.29 4.66 0.79", "Zn 62 (4 O) 3.54 10.9 11.8 11.8 11.8 0.40", "O 141 (Ga2Zn) 3.59 5.58 5.50 5.07 5.68 0.33", "Ga 28 (4 O) 3.62 19.1 21.2 21.1 21.9 0.16", "Zn 54 (4 O, was 3 O) 3.71 49.8 30.5 30.8 31.2 0.66", "Ga 16 (4 O) 3.73 12.5 19.5 19.4 20.1 0.51", "O 166 (GaZn2) 3.73 4.06 4.09 3.89 4.19 0.52", "O 130 (Ga3) 3.74 6.07 5.85 5.41 6.05 0.30"]}, "run_times": ["r²SCAN ground state, with core levels and field gradients, in VASP, 2 runs (167 to 168 atoms): 382 to 736 s each on 16 vCPUs (AMD EPYC, Intel Xeon).", "LAK ground state, with core levels and field gradients, in VASP (167 atoms): 604 s on 16 vCPUs (Intel Xeon).", "HSE06 ground state, with core levels and field gradients, in VASP (167 atoms): 3,218 s on 16 vCPUs (AMD EPYC)."]}